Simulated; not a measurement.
{"formula": "Pt7Ag3", "space_group": "Amm2", "property": "orbital make-up of the electronic states", "method": {"name": "r²SCAN, with Löwdin's projections of the states", "program": "our DFT code", "known_error": "In our tests on 61 crystals, our DFT code and VASP agreed within 0.05 eV on a centre and 1 point on a share nine times in ten, but another choice of orbitals often changes a share by 10 to 60% of itself, and typically moves a centre by 0.1 eV, or by 0.3 for an early metal's d and 0.7 for a metal's p."}, "notes": ["Our DFT code projects the states on free atoms' orbitals, made orthogonal by Löwdin's method, and our own script averages over energy, so counts and shares are approximate.", "A shell's centre is the mean energy of the middle 80% of its filled states, over all its element's atoms, and its marks are the means around their 10% and 90% points. Its count includes its share of the bonds, so a formally empty shell has one too.", "Energies are from the Fermi level, and states are counted down to −12 eV. A shell may have gaps between its marks, so its centre is a mean and needn't be a level. Weight in a distant band can pull a mark far out, and the centre too.", "Densities of states are of both spins, and are converged to about 5%, except beside narrow peaks and in dips. Those at the Fermi level are averaged over about 0.1 eV, so beside a steep edge they take in its tail.", "The rest of the states lies in shells that aren't named, such as most elements' outer s, or in no orbital, as between the atoms. Most metals' empty p shells aren't projected on, so their neighbours' counts and shares take in part of that weight.", "These states are calculated without spin–orbit coupling, which would split Pt 5d."], "values": {"filled_shells": {"Pt 5d": {"electrons_per_atom": 9.0, "centre_eV": -2.92, "lower_mark_eV": -5.7, "upper_mark_eV": -0.6}, "Ag 4d": {"electrons_per_atom": 9.8, "centre_eV": -4.41, "lower_mark_eV": -6.0, "upper_mark_eV": -2.0}}, "states_at_the_fermi_level_per_eV_per_atom": 0.98, "mean_states_per_eV_per_atom_in_ranges_from_the_fermi_level": {"−1.5 to 0 eV": 1.31, "−0.3 to 0 eV": 1.16, "0 to 0.3 eV": 0.77, "0 to 1.5 eV": 0.42}, "shares_at_the_fermi_level_percent": {"Pt 5d": 88, "Ag 4d": 5, "the rest": 8}, "states_at_the_fermi_level_per_eV_per_atom_of_its_element": {"Pt 5d": 1.22, "Ag 4d": 0.15}}, "structure": {"cell": {"a": 4.01, "b": 3.976, "c": 19.75}, "sites": [["Pt", "2a", 0, 0, 0], ["Pt", "2a", 0, 0, 0.1967], ["Pt", "2a", 0, 0, 0.399], ["Pt", "2a", 0, 0, 0.5974], ["Pt", "2b", 0.5, 0, 0.101], ["Pt", "2b", 0.5, 0, 0.2955], ["Pt", "2b", 0.5, 0, 0.6979], ["Ag", "2a", 0, 0, 0.7989], ["Ag", "2b", 0.5, 0, 0.498], ["Ag", "2b", 0.5, 0, 0.8977]], "relaxed_in": "r²SCAN", "starting_structure": "a calculated one from the Alexandria database"}, "ground_state": {"method": "r²SCAN", "program": "our DFT code", "energy_above_hull_meV_per_atom": 73, "magnetic_order": "none", "kind_of_order_is_decided_in_this_method": false}, "notes_on_the_results": {"notes": ["Within 1.5 eV of the Fermi level the density of states, per eV and atom and averaged over about 0.1 eV, is highest (1.43) at −0.45 eV. Within 1.5 eV of the Fermi level it is lowest (0.25) at +0.85 eV."]}, "run_times": {"this_property": ["Our DFT code, r²SCAN single point with density of states (10 atoms, 9×9×9 k-mesh, 4,624-point k-mesh for the density of states): 3.3 min on 16 vCPUs (Intel Xeon)."]}}